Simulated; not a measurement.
{"conductor": "Ag (fcc)", "space_group": "Fm-3m (225)", "shape": "a free-standing (111) film", "atoms_in_the_bare_cut's_repeat": "Ag5", "cover_on_the_upper_face": "O", "nominal_thickness_nm_at_r²SCAN's_lattice": 1.19, "series": ["The (111) films of Ag (fcc), with O on the upper face", "Covers on the 1.19 nm (111) film of Ag (fcc)"], "about": "The ballistic conductance counts the channels that are open along the current, with the atoms at rest. It's the most that this perfect periodic structure could pass, with ideal contacts, and isn't a resistivity: a real line conducts far less once it's longer than a mean free path, and roughness can scatter its surface's states most.", "method": "Plane-wave PAW DFT in VASP, in r²SCAN, PBEsol and RPBE, at 450 eV, with the datasets O and Ag, about 13 Å of vacuum and no dipole correction. The structure is r²SCAN's, and in PBEsol and RPBE it's scaled evenly to that method's own bulk volume, without being relaxed again. The self-consistent run, which gives the work function, has a Gaussian smearing of 0.06 eV, and k-points that span 96 Å or more. In its fixed potential we took the bands and their slopes at 144 k-points in r²SCAN. Our own script then continued each level linearly across its cell of that mesh, found the chemical potential at 300 K, and averaged the number of open channels over the electrons' energies. The bulk's values are calculated likewise, along the same direction. The nominal thickness is that of a layer that holds the conductor's atoms at the bulk's mean volume for an atom. The adsorption energy is over the bare film and half of a molecule of O2, at 0 K and with no zero-point energy, so a negative one binds. 1 fΩ m² is 10⁻¹⁵ Ω m², and one quantum is 77.5 µS.", "structure_found_by": "It's a flat cut through the crystal. It keeps r²SCAN's bulk lattice along its plane, in the shortest repeat. PBEsol relaxed all its atoms, both as cut and from a shaken start with no symmetry. The shaken one ended no lower, to within 4 meV, so r²SCAN then relaxed the other. Longer repeats and other packings weren't searched, so it needn't be the lowest form, and a real film might reconstruct or break up. One O atom in each 2 of those repeats was then set on the upper face at 6 places in turn, and the whole film was shaken and relaxed in PBEsol. Those ended up to 0.11 eV apart, and r²SCAN relaxed the lowest, in any symmetry that it nearly had and that cost it no energy. It did the same for the next that was over 0.02 eV higher, and this is the lower of the two. Other coverages, other orders and starts beneath the face weren't tried. The cover has one atom in every 2 repeats of the bare film, or 6.9 per nm². It's perfectly ordered, so it changes the bands but scatters nothing. Its atoms lie 2.9 Å apart, in rows that are 5.0 Å apart and run at 60° to [10-1] and 30° to [1-21]. r²SCAN's relaxation has 0.1 eV of smearing, and k-points that span 40 Å or more. With those it also tried a start with parallel moments and one with mixed signs. The cell is 0.060 eV lower with moments, so it was relaxed again with them, and the other methods start from those. Each method's final run also started from larger moments, whose state is taken, with no further relaxation, if it's over 3 meV lower. Another magnetic order may be lower still.", "tests": "Our sums gave free electrons' exact conductance within 1% in one, two and three dimensions, but they can miscount at a node or a small gap, usually upwards, unless the mesh there is very fine. Several metals' bulk conductances are within about 1% of those that a second code, our DFT code, gave by another method, and CoSi's and CuAl2's within 3%. A finer mesh moved most tested bulks' by at most about 1%. In seven films, of Cu, Ru, Mo, NiAl, MoP, CoSi and NbAs, a cutoff of 600 eV, 5 Å more vacuum, denser k-points or a finer mesh for the bands moved r²SCAN's conductance by at most 1.1%, its excess energy by 0.4% and its work function by 0.03 eV (0.7%). ", "lab_check": "The conductance hasn't been checked against measurements. The work functions missed our check, on 24 clean faces of ten elements, in films of 1.5 nm or more, against Derry, Kern and Worth's recommended values (as arXiv:1902.07811 quotes them). On average r²SCAN's were 0.28 eV (5.9%) off, PBEsol's 0.20 eV (4.2%) and RPBE's 0.41 eV (8.7%), mostly too low, where our mark was 5%. Their changes between faces were 38 to 43% off, against a mark of 35%, though about 89% had the right sign.", "doubts": ["Some of these results are doubtful; see the notes after them."], "results": {"r²SCAN": {"ballistic_conductance_along": {"[10-1]": {"in_quanta_of_2e2_over_h_per_nm_of_width": 9.13, "per_area_of_the_cross_section_per_fOhm_m2": 0.597, "the_bulk's_per_fOhm_m2": 0.907, "over_the_bulk's": 0.658, "over_the_bare_film's": 0.647, "quanta_with_the_chemical_potential_shifted_by_eV": {"-0.2": 8.43, "-0.1": 8.78, "+0.1": 9.87, "+0.2": 9.82}, "percent_in_the_up_spin": 53, "conductivity_over_the_bulk's_if_all_states_had_one_lifetime": 0.463}, "[1-21]": {"in_quanta_of_2e2_over_h_per_nm_of_width": 10.2, "per_area_of_the_cross_section_per_fOhm_m2": 0.665, "the_bulk's_per_fOhm_m2": 0.868, "over_the_bulk's": 0.766, "over_the_bare_film's": 0.764, "quanta_with_the_chemical_potential_shifted_by_eV": {"-0.2": 9.23, "-0.1": 9.76, "+0.1": 10.6, "+0.2": 10.3}, "percent_in_the_up_spin": 55, "conductivity_over_the_bulk's_if_all_states_had_one_lifetime": 0.54}}, "density_of_states_at_the_chemical_potential_per_eV_and_atom_of_the_conductor": 0.302, "the_bulk's_density_of_states": 0.258, "mean_of_the_two_faces'_work_functions_eV": 5.49, "adsorption_energy_eV_per_atom": -0.09, "moments_in_the_atoms'_spheres_muB": {"least": 0.0, "most": 0.4, "sum": 0.53}}, "PBEsol": {"lengths_scaled_by": 0.9872, "ballistic_conductance_along": {"[10-1]": {"in_quanta_of_2e2_over_h_per_nm_of_width": 9.4, "per_area_of_the_cross_section_per_fOhm_m2": 0.623, "the_bulk's_per_fOhm_m2": 0.925, "over_the_bulk's": 0.673, "over_the_bare_film's": 0.671, "quanta_with_the_chemical_potential_shifted_by_eV": {"-0.2": 8.22, "-0.1": 8.27, "+0.1": 9.87, "+0.2": 8.98}, "percent_in_the_up_spin": 52, "conductivity_over_the_bulk's_if_all_states_had_one_lifetime": 0.417}, "[1-21]": {"in_quanta_of_2e2_over_h_per_nm_of_width": 10.2, "per_area_of_the_cross_section_per_fOhm_m2": 0.678, "the_bulk's_per_fOhm_m2": 0.886, "over_the_bulk's": 0.765, "over_the_bare_film's": 0.784, "quanta_with_the_chemical_potential_shifted_by_eV": {"-0.2": 8.66, "-0.1": 8.85, "+0.1": 10.8, "+0.2": 9.65}, "percent_in_the_up_spin": 54, "conductivity_over_the_bulk's_if_all_states_had_one_lifetime": 0.467}}, "density_of_states_at_the_chemical_potential_per_eV_and_atom_of_the_conductor": 0.398, "the_bulk's_density_of_states": 0.262, "mean_of_the_two_faces'_work_functions_eV": 5.53, "adsorption_energy_eV_per_atom": -0.09, "moments_in_the_atoms'_spheres_muB": {"least": 0.0, "most": 0.3, "sum": 0.42}}, "RPBE": {"lengths_scaled_by": 1.0253, "ballistic_conductance_along": {"[10-1]": {"in_quanta_of_2e2_over_h_per_nm_of_width": 8.93, "per_area_of_the_cross_section_per_fOhm_m2": 0.57, "the_bulk's_per_fOhm_m2": 0.867, "over_the_bulk's": 0.657, "over_the_bare_film's": 0.649, "quanta_with_the_chemical_potential_shifted_by_eV": {"-0.2": 8.11, "-0.1": 8.67, "+0.1": 9.68, "+0.2": 9.85}, "percent_in_the_up_spin": 53, "conductivity_over_the_bulk's_if_all_states_had_one_lifetime": 0.473}, "[1-21]": {"in_quanta_of_2e2_over_h_per_nm_of_width": 9.97, "per_area_of_the_cross_section_per_fOhm_m2": 0.636, "the_bulk's_per_fOhm_m2": 0.829, "over_the_bulk's": 0.766, "over_the_bare_film's": 0.761, "quanta_with_the_chemical_potential_shifted_by_eV": {"-0.2": 8.84, "-0.1": 9.62, "+0.1": 10.4, "+0.2": 10.4}, "percent_in_the_up_spin": 54, "conductivity_over_the_bulk's_if_all_states_had_one_lifetime": 0.547}}, "density_of_states_at_the_chemical_potential_per_eV_and_atom_of_the_conductor": 0.339, "the_bulk's_density_of_states": 0.284, "mean_of_the_two_faces'_work_functions_eV": 5.29, "adsorption_energy_eV_per_atom": 0.22, "moments_in_the_atoms'_spheres_muB": {"least": 0.0, "most": 0.36, "sum": 0.48}}}, "agreement_on_the_conductance_per_area": {"[10-1]": {"range_across_methods_as_percent_of_their_mean": 9, "it_is": "below the bulk's in every method"}, "[1-21]": {"range_across_methods_as_percent_of_their_mean": 6, "it_is": "below the bulk's in every method"}}, "inside_the_film": {"about": "In r²SCAN. The shares of the conductance along [10-1] weigh each state by its projections on the atoms' spheres, which favour d orbitals.", "layers": 5, "spacings_of_the_top_layers_in_the_bulk_and_here_A": [[2.37, 2.37], [2.37, 2.363], [2.37, 2.369]], "the_cover": {"atoms_per_nm2": 6.9, "height_over_the_conductor's_highest_atom_A": 1.12, "bonds_within_1.25_times_its_shortest_A": {"Ag": [2.09, 2.1, 2.1]}, "percent_of_the_conductance": 8.2}, "percent_of_the_conductance_by_layer_from_the_top": [["Ag2", 12.5], ["Ag2", 18.5], ["Ag2", 20.7], ["Ag2", 21.0], ["Ag2", 19.1]]}, "structure_in_r²SCAN": {"repeat_A": [[4.3541, 2.5138, 0.0], [-1.4514, 2.5138, 0.0]], "currents'_directions": {"[10-1]": [1.0, 0.0, 0.0], "[1-21]": [0.0, -1.0, 0.0]}, "atoms_A": [["Ag", 1.472, 0.85, 7.501], ["Ag", 0.014, 0.008, 9.856], ["Ag", 2.901, 1.675, 12.226], ["Ag", 1.454, 0.839, 14.614], ["Ag", 0.046, 0.027, 16.891], ["Ag", 2.923, 3.363, 7.489], ["Ag", 1.469, 2.524, 9.855], ["Ag", 4.364, 4.195, 12.224], ["Ag", 2.896, 3.348, 14.562], ["Ag", 1.335, 2.447, 17.025], ["O", 2.949, 1.702, 18.146]], "their_moments_muB": [0.0, 0.0, 0.0, 0.0, 0.01, 0.0, 0.0, 0.0, 0.0, 0.13, 0.41]}, "notes_on_the_results": {"doubts": ["It has moments in r²SCAN, unlike the bulk in these runs. r²SCAN tends to overestimate a metal's moments, so they may be too large or spurious."]}, "run_times": ["r²SCAN relaxation of a bulk crystal, in VASP (1 atoms): 16 s on 16 vCPUs (Intel Xeon).", "r²SCAN bands of a bulk crystal, in VASP (1 atoms): 154 s on 16 vCPUs (AMD EPYC).", "PBEsol relaxation of a bulk crystal, in VASP, 2 runs (1 atoms): 5 to 8 s each on 16 vCPUs (Intel Xeon).", "PBEsol bands of a bulk crystal, in VASP (1 atoms): 69 s on 16 vCPUs (AMD EPYC).", "RPBE relaxation of a bulk crystal, in VASP, 2 runs (1 atoms): 6 to 12 s each on 16 vCPUs (Intel Xeon).", "RPBE bands of a bulk crystal, in VASP (1 atoms): 113 s on 16 vCPUs (Intel Xeon).", "PBEsol relaxation of a film, in VASP, 10 runs (5 to 11 atoms): 62 to 1,090 s each on 16 vCPUs (AMD EPYC, Intel Xeon).", "r²SCAN relaxation of a film, in VASP, 5 runs (5 to 11 atoms): 135 to 2,210 s each on 16 vCPUs (AMD EPYC, Intel Xeon).", "r²SCAN single point of a film, in VASP, 8 runs (5 to 11 atoms): 100 to 1,618 s each on 16 vCPUs (AMD EPYC, Intel Xeon).", "r²SCAN bands of a film, in VASP, 2 runs (5 to 11 atoms): 269 to 7,164 s each on 16 vCPUs (Intel Xeon).", "r²SCAN single point of a bulk crystal, in VASP (1 atoms): 225 s on 16 vCPUs (Intel Xeon).", "PBEsol bands of a film, in VASP, 2 runs (5 to 11 atoms): 103 to 2,031 s each on 16 vCPUs (AMD EPYC, Intel Xeon).", "PBEsol single point of a bulk crystal, in VASP (1 atoms): 108 s on 16 vCPUs (AMD EPYC).", "RPBE bands of a film, in VASP, 2 runs (5 to 11 atoms): 239 to 2,520 s each on 16 vCPUs (AMD EPYC).", "RPBE single point of a bulk crystal, in VASP (1 atoms): 124 s on 16 vCPUs (AMD EPYC).", "PBEsol relaxation of a film, in VASP, which ended unfinished (11 atoms): 2,053 s on 16 vCPUs (Intel Xeon).", "r²SCAN relaxation of a molecule, in VASP, 2 runs (2 atoms): 24 to 63 s each on 16 vCPUs (AMD EPYC).", "r²SCAN single point of a molecule, in VASP (2 atoms): 34 s on 16 vCPUs (AMD EPYC).", "PBEsol single point of a film, in VASP, 2 runs (5 to 11 atoms): 148 to 3,114 s each on 16 vCPUs (AMD EPYC, Intel Xeon).", "PBEsol relaxation of a molecule, in VASP, 2 runs (2 atoms): 14 to 30 s each on 16 vCPUs (AMD EPYC).", "PBEsol single point of a molecule, in VASP (2 atoms): 14 s on 16 vCPUs (AMD EPYC).", "RPBE single point of a film, in VASP, 2 runs (5 to 11 atoms): 232 to 1,069 s each on 16 vCPUs (AMD EPYC, Intel Xeon).", "RPBE relaxation of a molecule, in VASP, 2 runs (2 atoms): 17 to 28 s each on 16 vCPUs (AMD EPYC).", "RPBE single point of a molecule, in VASP (2 atoms): 13 s on 16 vCPUs (AMD EPYC)."]}